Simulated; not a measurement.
{"property": "how strain changes a hop's barrier", "host": "3C-SiC", "formula": "SiC", "defect": "an interstitial In", "symbol": "In_i", "method": "Plane-wave PAW DFT, in a supercell of 256 sites with one k-point away from Γ, Gaussian smearing of 0.01 eV and no symmetry, at 0 K and without vibrations, dispersion or spin–orbit coupling. The starts are the lowest form and the highest saddle of the lowest path for long-range travel that a search with elastic bands had found in r²SCAN, without strain and with an older build. r²SCAN relaxed the atoms to 0.005 eV/Å without strain, and to 0.01 at each strain of the series. The saddle, to twice those forces, came from a minimum-mode search that tested its curvature and order once but not its ends, and was mostly followed by relaxations across that mode and our own Newton steps along it. HSE06 and PBEsol each moved the atoms again, without strain. Each method has its own lattice and elastic constants, and its cutoff's middle is 450 eV in r²SCAN, 390 eV in HSE06 and 390 eV in PBEsol. Each relaxed cell was searched for lower electronic states. A strained one starts from the unstrained structure and magnetic order, so another form may come lower under strain. Dipoles come from the stress less the perfect supercell's, averaged over the defect's own symmetry. Charged formation energies have Kumagai and Oba's correction, with r²SCAN's static permittivity and its slope in the strain. Their dipoles take the band edge's own slope, in place of the program's estimated offset. A barrier is a plain difference of energies.", "known_error": "This kind missed its check against measurements. The main methods missed five measured migration volumes, all small, by 93% of their mean size on average. Only one was in a host with a gap, germanium, where r²SCAN has the right sign but over twice the size. No saddle's anisotropy was checked. A migration volume can depend on the supercell's size, mostly in oxides and Ge. In r²SCAN a larger supercell changed 13 of 77 migration volumes by over 10% and 0.5 Å³, with a median of 19% among those. Ten of them were among the 32 in oxides, and two among the five in Ge.", "definitions": "Strain and stress are positive in tension. The conventional cell's a lies along x and its b in the plane of x and y, and tensors are listed as xx, yy, zz, yz, xz and xy. The elastic dipole is minus the formation energy's slope in the strain, with the atoms' chemical potentials fixed. The relaxation volume is that energy's slope in the pressure, where 1 Å³ is 6.24 meV/GPa. It's the crystal's change of volume at a fixed number of sites. An atom's listed neighbours are only its nearest, and may leave out bonds that are over about a tenth longer. A charged defect's values depend on where its electrons go, and have the Fermi level tied to the valence band's top unless they name the conduction band. Where a strain splits either edge, dipoles and slopes take its mean. The barrier is the saddle's energy over the lowest form's, which needn't lie beside it, and leaves out the defect's formation. The migration dipole is the saddle's less the mean over the lowest form's orientations, and a positive migration volume means that pressure raises the barrier. Under biaxial strain the crystal is a film on the named plane with a free face, and under uniaxial stress a bar along the named direction with free sides, both by linear elasticity. Slopes are for the printed orientation under each equivalent plane or direction. The series takes at each sign the one that lowers the energy most, as if the defect could turn, and does so for the form and the saddle separately, so it gives the easiest copy of this hop, which needn't be enough for long-range travel. The barrier's slopes hold only while a strain splits the lowest form's orientations by less than kT.", "notes": ["In its lowest form the added In has taken a site of Si, and the atom between the sites is the Si that it ousted.", "This charge needn't be the stable one at a given Fermi level.", "The series has no value for the saddle at a biaxial strain of -2%, since the search left this saddle."], "host_crystal": {"space_group": "F-43m", "a_b_c_Å": {"r²SCAN": [4.357, 4.357, 4.357], "HSE06": [4.349, 4.349, 4.349], "PBEsol": [4.356, 4.356, 4.356]}, "volume_per_atom_Å3": {"r²SCAN": 10.34, "HSE06": 10.28, "PBEsol": 10.33}, "bulk_modulus_GPa": {"r²SCAN": 226, "HSE06": 232, "PBEsol": 221}, "elastic_constants_in_r²SCAN_GPa": {"C11": 413, "C12": 133, "C44": 260}, "band_gap_eV": {"r²SCAN": 1.72, "HSE06": 2.22, "PBEsol": 1.24}, "gap_under_pressure_meV_per_GPa": {"r²SCAN": -2.8, "HSE06": -2.6, "PBEsol": -4.0}}, "lowest_form": {"charge": 3, "net_spin_μB": 0, "structure_in_r²SCAN": {"point_group_within_0.04_Å": "mm2", "in_words": "One In has 2 C at 2.04 Å, 2 C at 2.30 Å and 1 Si at 2.50 Å, and lies 0.35 Å from a site of Si, which in the perfect crystal has 4 neighbours at a mean 1.89 Å. One Si lies between the sites, with 4 C at 1.84 Å, 5 Si at 2.40 Å and 1 In at 2.50 Å. The host's other largest moves are C by 0.33 Å and C by 0.33 Å.", "nearest_atoms_Å": ["Si -1.25 0.00 0.00", "In 1.25 0.00 0.00", "C -2.34 -1.05 -1.05", "C -0.38 1.14 -1.14", "C -2.34 1.05 1.05", "C -0.38 -1.14 1.14", "C 2.18 -1.28 -1.28", "C 2.18 1.28 1.28", "Si -1.31 2.40 -0.02", "Si -1.31 0.02 -2.40", "Si -1.31 -0.02 2.40", "Si -3.65 0.00 0.00", "Si -1.31 -2.40 0.02"]}, "Bader_charges_and_volumes_in_r²SCAN": "In +1.23 e and 13.5 Å³; Si +3.01 e and 3.2 Å³; the perfect host's C -2.89 e and 16.4 Å³; the perfect host's Si +2.89 e and 4.2 Å³", "elastic_dipole_eV": {"r²SCAN": [28.1, 26.0, 26.0, 4.1, 0.0, 0.0], "HSE06": [27.7, 25.5, 25.5, 4.0, 0.0, 0.0], "PBEsol": [27.0, 25.3, 25.3, 3.6, 0.0, 0.0]}, "relaxation_volume_Å3": {"r²SCAN": 18.9, "HSE06": 18.1, "PBEsol": 18.7}, "relaxation_volume_with_the_Fermi_level_at_the_conduction_band_Å3": {"r²SCAN": 17.6, "HSE06": 16.9, "PBEsol": 16.8}}, "saddle": {"charge": 3, "net_spin_μB": 0, "structure_in_r²SCAN": {"point_group_within_0.04_Å": "m", "in_words": "One In lies between the sites, with 2 C at 1.93 to 2.00 Å, 1 Si at 2.35 Å and 4 Si at 2.52 to 2.62 Å. One Si lies between the sites, with 2 C at 1.80 Å, 1 In at 2.35 Å and 2 Si at 2.38 Å. A site of Si, which in the perfect crystal has 4 neighbours at a mean 1.89 Å, is empty, with 3 C at 2.01 to 2.13 Å and 1 C at 2.50 Å from its middle. The host's other largest moves are C by 0.62 Å and C by 0.31 Å.", "nearest_atoms_Å": ["Si -1.01 -0.39 -0.39", "In 1.16 0.25 0.25", "C -1.34 1.25 -1.05", "C -1.34 -1.05 1.25", "C 1.24 1.61 1.61", "C 0.92 -1.16 -1.16", "Si -2.44 0.17 -2.21", "Si -2.44 -2.21 0.17", "Si 2.14 0.22 2.57", "Si 2.14 2.57 0.22", "Si 2.06 0.12 -2.21", "Si 2.06 -2.21 0.12"]}, "Bader_charges_and_volumes_in_r²SCAN": "In +1.14 e and 12.5 Å³; Si +2.49 e and 5.4 Å³", "elastic_dipole_eV": {"r²SCAN": [24.5, 33.2, 33.2, 11.3, 8.2, 8.2], "HSE06": [22.8, 32.4, 32.4, 11.1, 8.5, 8.5], "PBEsol": [24.1, 31.5, 31.5, 10.4, 8.1, 8.1]}, "relaxation_volume_Å3": {"r²SCAN": 21.4, "HSE06": 20.2, "PBEsol": 21.0}, "relaxation_volume_with_the_Fermi_level_at_the_conduction_band_Å3": {"r²SCAN": 20.1, "HSE06": 18.9, "PBEsol": 19.1}}, "hop": {"largest_moves_between_its_ends": "Si by (-1.9, 0.0, 0.0) Å and In by (-1.8, 0.0, 0.0) Å", "barrier_eV": {"r²SCAN": 3.59, "HSE06": 3.69, "PBEsol": 3.29}, "migration_dipole_eV": {"r²SCAN": [-2.2, 6.4, 6.4, 11.3, 8.2, 8.2], "HSE06": [-3.4, 6.1, 6.1, 11.1, 8.5, 8.5], "PBEsol": [-1.8, 5.7, 5.7, 10.4, 8.1, 8.1]}, "migration_volume_Å3": {"r²SCAN": 2.5, "HSE06": 2.0, "PBEsol": 2.3}, "slopes_of_the_barrier": {"meV_per_%_of_biaxial_strain": {"(0 0 1), (0 1 0)": {"r²SCAN": -1, "HSE06": 14, "PBEsol": 1}, "(1 0 0)": {"r²SCAN": -143, "HSE06": -145, "PBEsol": -126}}, "meV_per_%_of_strain_under_uniaxial_stress": {"[1 1 0], [1 0 1]": {"r²SCAN": -77, "HSE06": -73, "PBEsol": -75}, "[1 -1 0], [1 0 -1]": {"r²SCAN": 76, "HSE06": 88, "PBEsol": 76}, "[0 1 1]": {"r²SCAN": -182, "HSE06": -181, "PBEsol": -164}, "[0 1 -1]": {"r²SCAN": 30, "HSE06": 28, "PBEsol": 31}}}, "classical_rates_with_an_assumed_prefactor_of_1e13_per_s": {"at_400_°C": {"log10_of_hops_per_s": {"r²SCAN": -13.9, "HSE06": -14.6, "PBEsol": -11.6}, "factor_at_1_GPa_of_pressure": {"r²SCAN": 0.76, "HSE06": 0.8, "PBEsol": 0.78}, "range_of_the_methods_in_decades": 3.0}, "at_1000_°C": {"log10_of_hops_per_s": {"r²SCAN": -1.2, "HSE06": -1.6, "PBEsol": 0.0}, "factor_at_1_GPa_of_pressure": {"r²SCAN": 0.87, "HSE06": 0.89, "PBEsol": 0.88}, "range_of_the_methods_in_decades": 1.6}}}, "agreement_of_the_methods": "Each of the defect's volumes and slopes has 3 methods. Of the 11 that aren't close to zero, they differ on the sign of 1 (the biaxial slope for the barrier on (0 0 1)), and their range is a median 10% of the largest size.", "series_in_r²SCAN": {"hydrostatic_pressure": {"volume_change_%": [-1.5, 0.0, 1.5], "pressure_GPa": [3.5, 0.0, -3.29], "lowest_form": {"mean_distance_from_In_to_its_2_nearest_C_Å": [2.026, 2.035, 2.043]}, "saddle": {"mean_distance_from_In_to_its_2_nearest_C_Å": [1.964, 1.969, 1.975]}, "barrier_eV": [3.647, 3.593, 3.538]}, "biaxial_strain_on_(0 0 1)_unless_another_is_named": {"strain_%": [-2.0, -1.0, 0.0, 1.0, 2.0], "stress_GPa": [-9.86, -4.76, 0.0, 4.44, 8.59], "volume_change_per_unit_strain": 1.35, "lowest_form": {"plane": ["(1 0 0)", "(1 0 0)", null, "(0 0 1)", "(0 0 1)"], "mean_distance_from_In_to_its_2_nearest_C_Å": [2.024, 2.029, 2.035, 2.043, 2.052]}, "saddle": {"plane": [null, "(0 0 1)", null, "(1 0 0)", "(1 0 0)"], "mean_distance_from_In_to_its_2_nearest_C_Å": [null, 1.966, 1.969, 1.978, 1.988]}, "barrier_eV": [null, 3.614, 3.593, 3.451, 3.292]}, "uniaxial_stress_along_[1 1 0]_unless_another_is_named": {"strain_%": [-1.0, 0.0, 1.0], "stress_GPa": [-5.02, 0.0, 4.75], "volume_change_per_unit_strain": 0.72, "lowest_form": {"direction": ["[0 1 -1]", null, "[0 1 1]"], "mean_distance_from_In_to_its_2_nearest_C_Å": [2.035, 2.035, 2.04]}, "saddle": {"direction": ["[1 -1 0]", null, "[0 1 1]"], "mean_distance_from_In_to_its_2_nearest_C_Å": [1.969, 1.969, 1.978]}, "barrier_eV": [3.561, 3.593, 3.438]}}, "run_times": ["r²SCAN relaxation and search for lower states of the perfect supercell, in the DFT code (256 atoms): 128 s on 8 vCPUs (AMD EPYC).", "r²SCAN relaxation and search for lower states, in the DFT code (257 atoms): 264 s on 8 vCPUs (Intel Xeon).", "r²SCAN relaxations and searches for lower states under strain of the perfect supercell, in the DFT code, 6 runs (256 atoms): 194 to 463 s each on 8 vCPUs (AMD EPYC).", "r²SCAN relaxations and searches for lower states under strain, in the DFT code (257 atoms): 1,519 s on 8 vCPUs (AMD EPYC).", "r²SCAN saddle search and search for lower states, in the DFT code (257 atoms): 897 s on 8 vCPUs (Intel Xeon).", "r²SCAN saddle searches and searches for lower states under strain, in the DFT code (257 atoms): 1,702 s on 8 vCPUs (AMD EPYC).", "HSE06 relaxation and search for lower states of the perfect supercell, in the DFT code (256 atoms): 32 s on one H200.", "HSE06 relaxation and search for lower states, in the DFT code (257 atoms): 27 s on one H200.", "HSE06 saddle search and search for lower states, in the DFT code (257 atoms): 35 s on one H200.", "PBEsol relaxation and search for lower states of the perfect supercell, in the DFT code (256 atoms): 73 s on 8 vCPUs (AMD EPYC).", "PBEsol relaxation and search for lower states, in the DFT code (257 atoms): 76 s on 8 vCPUs (AMD EPYC).", "PBEsol saddle search and search for lower states, in the DFT code (257 atoms): 112 s on 8 vCPUs (AMD EPYC)."]}